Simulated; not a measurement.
{"property": "local vibrational modes of a defect", "host": "bulk 2H-WSe₂", "formula": "WSe2", "defect": "Mo on a site of W paired with P on a site of Se", "symbol": "Mo_W–P_Se", "charge": "0", "space_group_of_the_host": "P6_3/mmc", "series": ["Local modes of P on a site of Se paired with another defect, in bulk 2H-WSe₂", "Local modes of Mo_W–P_Se in bulk 2H-WSe₂, by charge", "Local modes of Mo_W–P_Se(0) across hosts"], "method": "Every value is calculated by DFT, and not measured, in the plane-wave PAW program VASP 6.6.1, and is in the meta-GGA r²SCAN unless it's under another method's name. The cell has 72 sites, on the measured lattice (Schutte et al., Journal of Solid State Chemistry, 1987, doi:10.1016/0022-4596(87)90057-0), with one mean-value k-point, a cutoff of 500 eV and the PAW files Mo_sv_GW, P_GW, Se_GW and W_sv_GW. Each run began with a rough one in PBEsol. The form and spin that it starts from were the lowest at this charge in HSE06, in a search of many sites, shapes and spins in our DFT code, on an earlier build, in which this charge is stable for some Fermi levels. That leaves out states whose carrier spreads into the host's bands. Such a search misses a lower form in about 4% of cases. r²SCAN relaxed that start, and moved the light atom (P#1) by ±0.02 Å along three axes. The other force constants began as the perfect supercell's in r²SCAN, with guessed springs for new bonds. Those that a local mode needs were then calculated, by further moves along it, until at least 95% of it lay along calculated moves. That analysis is by our own code. To compare methods, the screened hybrid HSE06 and the GGAs PBEsol and RPBE were each set to relax the defect in that cell, and to move it there along the highest of those modes, up to three (only the highest of a degenerate set), allowing for a small change in their shape. All keep that one lattice. Each method's own would change its values. There is no dispersion term, spin–orbit coupling, temperature or zero-point expansion of the lattice.", "lab_check": "For modes of heavier atoms, r²SCAN passed a check against 45 measured lines in semiconductors, with none in an oxide. It found no mode for one. Its harmonic values of the rest were 2.0% off on average and 9% at worst, and its changes between defects in one host were 8% off, with the right sign in 269 of the 270 that were over 3%. HSE06 was about 2% off, and PBEsol and RPBE 3 to 4% too low. Over both H and heavier atoms, 45 isotope shifts were 4.6% off. Most of the measured lines were read in abstracts, reviews and tables, and no mode in a gap of the host's bands was among them.", "known_error": "In 95 defects in oxides, nitrides and other crystals with wide gaps, a cell of about twice this size changed local modes by 0.5% on average and 2.6% at most, but for one that relaxed otherwise. A 2×2×2 k-mesh changed those of about 120 defects by 0.2% on average and 3% at most. Harder PAW files at 950 eV changed 115 defects' modes by 0.5% on average and 7% at most. Moving every atom changed three defects' by at most 0.2%. A mode near a band's edge can count as local in one cell and not in another, and one can be missed if it's weakly localised, above all in a gap, or if it lies mostly on a displaced neighbour. Under 1,000 cm⁻¹ HSE06's values, which come from its forces, are now and then rough. ", "definitions": "A local mode here lies outside the perfect crystal's phonon bands (over 1% above their top, or in a gap and 2.5% clear of them), and has at least 30% of its kinetic energy on the light atoms and their neighbours. The defect's other atoms may have modes of their own, which are given apart, and only where they were calculated and lie over 2% above the bands. The point group is that of the atoms within about 3 Å of the defect, to 0.05 Å. Modes that it makes degenerate are given as one, at their mean, since the cell's shape and its k-points can split them, and can lower the point group too. Wavenumbers are harmonic unless they're called anharmonic, and are for each element's commonest isotope. Whether a mode shows in infrared absorption or Raman scattering isn't calculated. A light atom's force constants and own wavenumbers are with every other atom held, along its three principal axes, and aren't lines of a spectrum. Its quartiles are those of the wavenumbers among which its kinetic energy along that axis is shared once all atoms move. Inside the host's bands these are rough, since they rest mostly on the perfect crystal's force constants, and are no sharp lines. A small v is a vacancy.", "notes": ["In the search this charge was stable over less than 0.15 eV of Fermi levels in HSE06, so it may not occur in equilibrium."], "structure_in_r²SCAN": {"shape": "One P lies on a 3-fold site of Se, with 1 Mo at 2.40 Å and 2 W at 2.40 Å. One Mo lies on a 6-fold site of W, with 1 P at 2.40 Å, 5 Se at 2.52 to 2.54 Å and 2 W at 3.24 Å. Those two atoms are 2.40 Å apart.", "point_group": "Cs", "atoms_Å": {"P#1": "0.000 0.000 0.000", "W#2": "-0.001 1.867 1.501", "W#3": "-1.620 -0.933 1.504", "Mo#4": "1.622 -0.935 1.502"}, "largest_force_left_eV/Å": 0.007}, "electrons_in_r²SCAN": {"net_spin_μB": 1, "moments_in_the_atoms'_spheres_μB": {"P#1": 0.12, "W#2": 0.06, "W#3": 0.07, "Mo#4": 0.08}, "least_gap_within_one_spin_at_the_k_point_eV": 0.39, "energies_of_other_net_spins_above_it_unrelaxed_eV": {"3 μB": 1.84}}, "top_of_the_host's_phonon_bands_in_r²SCAN": "313 cm⁻¹, from the force constants of a perfect cell of 120 sites. Those lack the long-range field of the longest longitudinal optical waves, which may lie higher, or in a gap. Without that field a gap among the optical bands can also close, and a mode in it then isn't listed.", "local_modes": [{"r²SCAN_wavenumber_cm⁻¹": 367, "degeneracy": 1, "lies": "17% above the host's phonon bands", "motion": "It mainly stretches Mo#4–P#1.", "shares_of_its_kinetic_energy": {"P#1": 0.7, "Mo#4": 0.24}, "moves_for_a_longest_of_1": {"P#1": "-0.57 0.19 -0.80", "W#2": "0.02 0.04 0.04", "Mo#4": "0.20 -0.11 0.24"}, "changes_of_bonds_with_those_moves": {"P#1–W#2": 0.41, "P#1–W#3": 0.23, "P#1–Mo#4": 1.29}, "direction_of_P#1's_move": "37° from the c axis", "by_method_cm⁻¹": {"r²SCAN": 367, "HSE06": 374, "PBEsol": 359, "RPBE": 356}, "methods'_range_as_%_of_their_mean": 4.9}, {"r²SCAN_wavenumber_cm⁻¹": 361, "degeneracy": 1, "lies": "15% above the host's phonon bands", "motion": "It mainly stretches W#2–P#1.", "shares_of_its_kinetic_energy": {"P#1": 0.86, "W#2": 0.09, "Mo#4": 0.02}, "moves_for_a_longest_of_1": {"P#1": "0.42 -0.76 -0.50", "W#2": "-0.01 0.10 0.08", "W#3": "-0.04 0.01 0.03", "Mo#4": "-0.04 0.07 -0.04"}, "changes_of_bonds_with_those_moves": {"P#1–W#2": 1.03, "P#1–W#3": 0.35, "P#1–Mo#4": -0.34}, "direction_of_P#1's_move": "60° from the c axis", "by_method_cm⁻¹": {"r²SCAN": 361, "HSE06": 364, "PBEsol": 349, "RPBE": 349}, "methods'_range_as_%_of_their_mean": 4.4}, {"r²SCAN_wavenumber_cm⁻¹": 355, "degeneracy": 1, "lies": "13% above the host's phonon bands", "motion": "It mainly stretches W#3–P#1.", "shares_of_its_kinetic_energy": {"P#1": 0.86, "W#3": 0.09}, "moves_for_a_longest_of_1": {"P#1": "0.71 0.62 -0.33", "W#3": "-0.09 -0.06 0.08", "Mo#4": "-0.05 -0.06 0.00"}, "changes_of_bonds_with_those_moves": {"P#1–W#2": -0.31, "P#1–W#3": 1.06}, "direction_of_P#1's_move": "70° from the c axis", "by_method_cm⁻¹": {"r²SCAN": 355, "HSE06": 361, "PBEsol": 344, "RPBE": 342}, "methods'_range_as_%_of_their_mean": 5.5}], "light_atoms_in_r²SCAN": [{"atom": "P#1", "neighbours_Å": {"W#2": 2.396, "W#3": 2.399, "Mo#4": 2.4}, "principal_axes": [{"axis": "-0.15 0.85 0.50", "force_constant_eV/Å²": 13.3, "own_wavenumber_cm⁻¹": 342, "quartiles_cm⁻¹": [360, 360, 360]}, {"axis": "0.86 0.36 -0.36", "force_constant_eV/Å²": 12.9, "own_wavenumber_cm⁻¹": 336, "quartiles_cm⁻¹": [360, 360, 360]}, {"axis": "-0.49 0.37 -0.79", "force_constant_eV/Å²": 12.3, "own_wavenumber_cm⁻¹": 328, "quartiles_cm⁻¹": [260, 370, 370]}]}], "bonds_by_method_Å": {"mean from P#1 to W#2 and W#3": {"r²SCAN": 2.397, "HSE06": 2.388, "PBEsol": 2.407, "RPBE": 2.415}}, "host_crystal": {"primitive_cell_Å": ["3.2820 0.0000 0.0000", "-1.6410 2.8423 0.0000", "0.0000 0.0000 12.9600"], "supercell_matrices": {"72 sites": [[-2, 2, 0], [-4, -2, 0], [1, 0, 1]]}}, "run_times": ["r²SCAN relaxation, force constants and local modes, in VASP, in the small cell (72 atoms): 3,493 s on 32 vCPUs (AMD EPYC).", "HSE06 relaxation and displacements, in VASP, in the small cell (72 atoms): 13,377 s on 32 vCPUs (AMD EPYC).", "PBEsol relaxation and displacements, in VASP, in the small cell (72 atoms): 636 s on 32 vCPUs (AMD EPYC).", "RPBE relaxation and displacements, in VASP, in the small cell (72 atoms): 919 s on 32 vCPUs (AMD EPYC).", "r²SCAN single point at another spin, in VASP, in the small cell (72 atoms): 316 s on 32 vCPUs (Intel Xeon)."]}